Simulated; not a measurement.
{"material": "amorphous AlN", "defect": "P in place of Al", "method": "These results are calculated by density functional theory, in the hybrid HSE06 unless a key names another functional. The film is modelled by 6 periodic cells, with no surface, which were chosen from 12 for a low energy and a wide gap. First the learned potential PET-MAD-S 1.6 quenched them from the melt at about 100 K/ps, with springs to keep hot anions from pairing. r²SCAN then aged each by keeping whichever of over 100 local disturbances lowered it, and r²SCAN+rVV10 relaxed it to zero stress. Plain r²SCAN then relaxed its atoms once more. Each site is a random Al atom of a cell. The film only relaxes about the defect, and isn't melted or annealed with it, so an impurity that was there during growth may be bonded otherwise. Our plane-wave PAW DFT code relaxed each charge at fixed volume and spin, first in r²SCAN (500 eV) from distorted starts and from the neighbouring charges' structures, and then in HSE06 (450 eV) from the best of those, at the k-point (¼, ¼, ¼), with Γ too for the band edges. Spin–orbit coupling and zero-point motion are left out. Charged cells have Kumagai and Oba's correction, and vertical levels that of Gake et al., both in our own code, with the film's dielectric constants from perturbation theory in r²SCAN, at Γ in one to three of its cells.", "known_error": "In our tests, mostly on vacancies, H and main-group guests in oxides and nitrides, a site's thermodynamic level in HSE06 moved by 0.05 eV in VASP at the same structures (root mean square), by 0.2 in a cell four times as large, and by 0.2 with 60% more starts, which moved a mean of six sites by 0.1. Most hardly moved, and a few by 1 eV or more. Those starts moved HSE06's vertical levels by 0.4 eV, and formation energies in both HSE06 and r²SCAN by 0.2, apart from two sites in Si₃N₄. Where we compared them, HSE06's gaps of such cells lay from about 1.5 eV under measured ones (SiO₂ and AlN) to about 1 over (Nb₂O₅), so whether a level near an edge is in a real film's gap isn't settled.", "check_against_measurements": "We found no measured level of an identified defect in an amorphous nitride. In HSE06, eleven vertical levels in amorphous oxides were 0.9 eV from measured absorption, photoemission and detrapping energies (root mean square), which misses our bar of 0.6, though an absorption also has the attraction that these leave out. The error in a change was 1.2 eV, against 2.1 for predicting none. HSE06's thermodynamic levels in two silicate glasses failed against redox potentials in melts: under 80% of pairs were in order, and changes were worse than predicting none. A melt compensates each charge and these cells don't, and the errors follow the defect's charge, by about 1 eV for each unit.", "definitions": "A level is the Fermi level at which two relaxed charges are equal in energy, whatever barrier lies between them. A vertical level keeps the atoms of its first charge, and has no attraction between electron and hole. Each method's edges are its own highest filled and lowest empty levels of the same cell with nothing added. They can be tail states, and they and the film's own traps can lie on the miscoordinated atoms that a fast quench leaves. U is the level at which a charge gains an electron less that at which it loses one. It is given only at sites where every carrier is on or beside the defect, and the spin on the P changes in both steps with no bond between anions made or broken, so its mean needn't be the difference of the mean levels. A carrier counts as spread if under about half of it lies in a sphere of 15 atoms' volume. So small a cell can't hold a shallow, hydrogen-like state. A state with no unpaired electron is spin-restricted. Each method has its own state of each charge, which is the lowest that it found, except that one with a spread carrier has to be 0.7 eV lower to count, and one with a carrier trapped elsewhere 0.5 eV. Charges that weren't tried can be lower, as the film itself can trap further carriers. A bond is any contact within 0.45 Å of the covalent radii's sum that no third atom bridges at over 80°. Formation energies have the Fermi level at the method's own valence edge, and exchange atoms with black P and fcc Al. They leave out what the glass itself gained, where undoing the defect shows a gain. If the P held all the change, its formal valence would be the charge plus 3. An atom's spin or share is that in its Voronoi cell.", "charges_tried": ["+2", "+1", "0", "−1"], "site": "5 of 6", "place_angstrom": [0.76, 0.87, 0.32], "bonds_of_the_Al_that_was_there_in_r2scan": "N at 1.86, N at 1.89, N at 1.89, N at 1.97 Å", "the_host_cells_atoms_by_number_of_bonds_in_r2scan": {"Al": {"3": 2, "4": 50, "5": 2}, "N": {"3": 3, "4": 48, "5": 3}}, "structure_before_relaxing_made_from_the_r2scan_host": {"lattice_angstrom": [[10.479, -0.015, 0.032], [-0.015, 10.631, 0.062], [0.032, 0.062, 10.522]], "positions_angstrom": {"Al1": [3.15, 1.69, 5.89], "Al2": [1.75, 6.84, 5.74], "Al3": [10.29, 4.78, 3.6], "Al4": [6.52, 10.63, 10.24], "Al5": [8.08, 7.09, 2.48], "Al6": [2.25, 2.77, 8.8], "Al7": [0.48, 4.71, 6.62], "Al8": [5.97, 8.87, 3.47], "Al9": [9.98, 8.97, 7.02], "Al10": [8.47, 1.55, 9.95], "Al11": [3.83, 9.45, 5.52], "Al12": [2.97, 8.74, 2.9], "Al13": [4.85, 1.46, 7.86], "Al14": [4.55, 6.6, 1.9], "Al15": [8.0, 0.51, 7.07], "Al16": [7.97, 5.59, 5.41], "Al17": [8.32, 9.63, 1.28], "Al18": [0.63, 9.84, 2.33], "Al19": [9.01, 6.24, 8.34], "Al20": [2.17, 10.35, 8.19], "Al21": [5.87, 0.84, 5.16], "Al22": [10.29, 8.22, 10.36], "Al23": [2.81, 4.69, 3.76], "Al24": [1.4, 5.69, 9.27], "Al25": [7.61, 2.98, 6.95], "Al26": [4.69, 9.55, 8.3], "Al27": [9.5, 5.53, 0.59], "Al28": [3.67, 4.59, 6.86], "Al29": [9.61, 3.19, 1.52], "Al30": [6.46, 1.45, 2.33], "Al31": [1.29, 6.65, 1.68], "Al32": [5.45, 3.51, 4.5], "Al33": [6.77, 8.62, 6.18], "Al34": [7.8, 8.93, 8.92], "Al35": [0.27, 1.67, 6.6], "Al36": [8.44, 10.18, 4.32], "Al37": [1.11, 10.14, 5.19], "Al38": [10.3, 7.6, 4.13], "Al39": [8.29, 2.49, 4.54], "Al40": [2.15, 4.25, 1.29], "Al41": [4.29, 5.2, 9.83], "Al42": [3.2, 1.28, 3.08], "Al43": [3.3, 7.14, 7.7], "Al44": [6.4, 7.1, 0.09], "Al45": [0.46, 1.57, 3.57], "Al46": [6.67, 4.56, 1.71], "Al47": [4.6, 3.0, 1.59], "Al48": [9.87, 3.48, 9.01], "Al49": [4.78, 6.69, 4.98], "Al50": [6.12, 6.61, 7.74], "Al51": [3.08, 8.1, 10.41], "Al52": [7.17, 4.3, 9.81], "Al53": [3.65, 0.27, 0.32], "N54": [0.52, 8.19, 5.66], "N55": [8.35, 9.56, 6.15], "N56": [5.46, 4.02, 0.19], "N57": [6.38, 1.46, 6.85], "N58": [1.44, 0.96, 2.08], "N59": [7.03, 8.83, 0.12], "N60": [2.55, 4.32, 9.96], "N61": [4.51, 6.86, 0.05], "N62": [4.45, 1.88, 4.63], "N63": [1.21, 5.18, 4.79], "N64": [0.7, 3.12, 7.72], "N65": [4.61, 1.12, 1.71], "N66": [10.1, 2.3, 10.51], "N67": [3.46, 7.63, 5.92], "N68": [1.12, 8.05, 2.85], "N69": [10.17, 9.85, 0.72], "N70": [7.52, 0.82, 0.94], "N71": [9.23, 7.23, 1.07], "N72": [8.23, 4.23, 0.87], "N73": [10.2, 10.42, 3.93], "N74": [2.76, 10.07, 4.18], "N75": [8.03, 3.07, 8.78], "N76": [2.99, 3.21, 2.56], "N77": [7.16, 3.85, 5.32], "N78": [7.3, 1.01, 3.95], "N79": [6.04, 3.28, 2.76], "N80": [4.96, 0.36, 9.4], "N81": [1.91, 5.82, 7.39], "N82": [6.17, 8.52, 7.93], "N83": [3.09, 8.7, 8.66], "N84": [1.46, 1.66, 5.15], "N85": [6.47, 6.35, 1.88], "N86": [8.98, 1.88, 6.21], "N87": [9.02, 6.21, 3.88], "N88": [6.53, 6.78, 5.82], "N89": [3.71, 0.08, 6.93], "N90": [3.1, 9.31, 1.16], "N91": [3.58, 2.82, 7.44], "N92": [2.9, 5.79, 2.19], "N93": [2.22, 0.99, 9.6], "N94": [9.24, 5.37, 6.74], "N95": [5.63, 9.62, 5.1], "N96": [1.43, 7.2, 10.4], "N97": [7.24, 6.08, 9.14], "N98": [9.44, 8.08, 8.59], "N99": [7.76, 8.91, 3.01], "N100": [4.2, 4.88, 5.02], "N101": [8.02, 0.14, 8.86], "N102": [0.66, 10.47, 7.12], "N103": [4.56, 7.74, 3.34], "N104": [0.38, 4.84, 1.72], "N105": [4.53, 5.74, 8.02], "N106": [10.12, 5.24, 9.42], "N107": [9.69, 2.97, 3.39], "P108": [0.76, 0.87, 0.32]}}, "gap_in_hse06_ev": 3.39, "gap_in_r2scan_ev": 2.66, "levels": [{"charges": "+2/+1", "above_valence_edge_in_hse06_ev": 1.99, "below_conduction_edge_in_hse06_ev": 1.4, "above_valence_edge_in_r2scan_ev": 1.21}, {"charges": "+1/0", "above_valence_edge_in_hse06_ev": 0.94, "below_conduction_edge_in_hse06_ev": 2.45, "above_valence_edge_in_r2scan_ev": 0.46}, {"charges": "0/−1", "above_valence_edge_in_hse06_ev": 2.88, "below_conduction_edge_in_hse06_ev": 0.51, "above_valence_edge_in_r2scan_ev": 2.25, "notes_on_hse06": ["Here a carrier lies mainly on the film's atoms beyond the defect's first neighbours at charge −1, in a trap that the film has anyway or that the defect made."]}, {"charges": "+2/0", "above_valence_edge_in_hse06_ev": 1.47, "below_conduction_edge_in_hse06_ev": 1.92, "above_valence_edge_in_r2scan_ev": 0.83}], "vertical_levels": [{"from_charge": "+1", "to_charge": "0", "above_valence_edge_in_hse06_ev": 2.2, "below_conduction_edge_in_hse06_ev": 1.19}], "u_by_charge_in_hse06_ev": {"+1": -1.05}, "states_in_hse06": [{"charge": "+2", "unpaired_electrons": 0, "lowest_of_the_charges_tried_at_fermi_levels": "below 1.47 eV", "formation_energy_in_r2scan_ev": 0.14, "correction_included_in_hse06_ev": 0.81, "bonds_of_the_added_P": "N at 1.62, N at 1.68, N at 1.71, N at 1.75 Å", "unpaired_electrons_tried_in_either_method": [0], "starts": {"HSE06": 1, "r²SCAN": 19}, "largest_force_ev_per_angstrom": 0.004, "relaxed_positions_of_atoms_that_moved_over_0.15_angstrom": {"Al18": [0.81, 9.79, 2.23], "Al42": [3.4, 1.31, 3.24], "N58": [1.22, 1.06, 1.81], "N69": [10.29, 9.95, 0.57], "N90": [2.9, 9.34, 1.21], "N93": [1.99, 0.96, 9.72]}}, {"charge": "+1", "unpaired_electrons": 1, "carriers": "on or beside the defect", "formation_energy_in_r2scan_ev": 1.35, "correction_included_in_hse06_ev": 0.22, "bonds_of_the_added_P": "N at 1.60, N at 1.66, N at 1.67 Å", "atoms_with_most_spin": [{"atom": "P108", "spin": 0.41}, {"atom": "N58", "spin": 0.1, "from_the_added_atom_angstrom": 1.6, "bonds": "P at 1.60, Al at 1.94, Al at 1.95 Å"}], "unpaired_electrons_tried_in_either_method": [1], "starts": {"HSE06": 1, "r²SCAN": 17}, "largest_force_ev_per_angstrom": 0.015, "relaxed_positions_of_atoms_that_moved_over_0.15_angstrom": {"Al3": [10.28, 4.68, 3.48], "Al4": [6.71, 10.88, 10.24], "Al5": [8.01, 6.87, 2.59], "Al6": [2.29, 2.94, 8.74], "Al10": [9.21, 0.58, 10.31], "Al17": [8.36, 8.95, 1.32], "Al18": [0.64, 9.82, 2.1], "Al22": [10.25, 8.07, 10.3], "Al27": [9.52, 5.39, 0.67], "Al29": [8.89, 2.62, 1.44], "Al38": [10.34, 7.45, 4.08], "Al42": [3.36, 1.29, 3.23], "N58": [1.34, 1.01, 1.92], "N66": [10.21, 2.16, 10.54], "N69": [9.96, 9.68, 0.65], "N70": [7.73, 1.1, 0.99], "N71": [9.04, 7.16, 1.05], "N75": [7.98, 3.23, 8.63], "N90": [2.94, 9.39, 1.16], "N93": [2.25, 1.24, 9.81], "N99": [7.77, 8.75, 3.1], "N101": [8.17, 0.1, 8.89], "N104": [0.46, 4.99, 1.76], "N107": [9.6, 2.88, 3.24], "P108": [1.24, 1.74, 0.5]}}, {"charge": "0", "unpaired_electrons": 0, "carriers": "on or beside the defect", "lowest_of_the_charges_tried_at_fermi_levels": "above 1.47 eV and below 2.88 eV", "formation_energy_in_r2scan_ev": 1.81, "bonds_of_the_added_P": "N at 1.65, N at 1.71, N at 1.75, Al at 2.42 Å", "unpaired_electrons_tried_in_either_method": [0, 2], "starts": {"HSE06": 1, "r²SCAN": 42}, "largest_force_ev_per_angstrom": 0.03, "relaxed_positions_of_atoms_that_moved_over_0.15_angstrom": {"Al3": [10.28, 4.67, 3.48], "Al4": [6.71, 10.87, 10.24], "Al5": [8.01, 6.87, 2.59], "Al6": [2.3, 2.93, 8.75], "Al10": [9.23, 0.57, 10.31], "Al17": [8.35, 8.95, 1.32], "Al18": [0.65, 9.84, 2.09], "Al22": [10.25, 8.06, 10.3], "Al27": [9.52, 5.39, 0.68], "Al29": [8.89, 2.6, 1.42], "Al31": [1.43, 6.59, 1.68], "Al38": [10.35, 7.46, 4.07], "Al40": [2.06, 4.07, 1.23], "Al42": [3.33, 1.3, 3.21], "N58": [1.35, 0.98, 1.92], "N66": [10.19, 2.13, 10.53], "N69": [9.96, 9.66, 0.66], "N70": [7.72, 1.09, 1.0], "N71": [9.03, 7.15, 1.04], "N75": [7.98, 3.25, 8.62], "N90": [2.96, 9.39, 1.16], "N93": [2.25, 1.23, 9.77], "N99": [7.76, 8.74, 3.1], "N101": [8.17, 0.09, 8.89], "N104": [0.46, 4.99, 1.76], "N107": [9.6, 2.87, 3.24], "P108": [1.28, 1.88, 0.54]}}, {"charge": "−1", "unpaired_electrons": 1, "carriers": "some trapped elsewhere in the film", "lowest_of_the_charges_tried_at_fermi_levels": "above 2.88 eV", "formation_energy_in_r2scan_ev": 4.06, "correction_included_in_hse06_ev": 0.12, "bonds_of_the_added_P": "N at 1.65, N at 1.71, N at 1.76, Al at 2.43 Å", "atoms_with_most_spin": [{"atom": "Al8", "spin": 0.46, "from_the_added_atom_angstrom": 6.4, "bonds": "N at 1.88, N at 1.89, N at 1.96 Å"}, {"atom": "Al30", "spin": 0.12, "from_the_added_atom_angstrom": 5.5, "bonds": "N at 1.89, N at 1.91, N at 1.95, N at 1.99 Å"}], "unpaired_electrons_tried_in_either_method": [1], "starts": {"HSE06": 2, "r²SCAN": 42}, "largest_force_ev_per_angstrom": 0.022, "relaxed_positions_of_atoms_that_moved_over_0.15_angstrom": {"Al4": [6.7, 10.83, 10.27], "Al5": [7.99, 6.86, 2.62], "Al6": [2.3, 2.94, 8.75], "Al8": [5.94, 9.08, 3.36], "Al10": [9.21, 0.55, 10.32], "Al17": [8.37, 8.94, 1.35], "Al18": [0.72, 9.83, 2.04], "Al22": [10.24, 8.04, 10.31], "Al27": [9.52, 5.37, 0.7], "Al29": [8.85, 2.57, 1.44], "Al30": [6.39, 1.27, 2.38], "Al40": [2.06, 4.08, 1.25], "Al42": [3.32, 1.31, 3.19], "Al48": [9.75, 3.38, 9.03], "N58": [1.34, 1.0, 1.92], "N66": [10.16, 2.12, 10.54], "N69": [9.97, 9.65, 0.65], "N70": [7.7, 1.06, 1.01], "N71": [9.03, 7.13, 1.06], "N75": [7.97, 3.24, 8.63], "N90": [2.88, 9.4, 1.15], "N93": [2.23, 1.23, 9.76], "N99": [7.86, 8.7, 3.16], "N104": [0.46, 4.99, 1.77], "N107": [9.6, 2.87, 3.25], "P108": [1.26, 1.9, 0.54]}}]}